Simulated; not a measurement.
{"formula": "KFeTeO6", "space_group": "P312", "property": "relaxed structure and formation energy", "method": {"name": "r²SCAN+U (U = 2.5 eV on Fe)", "program": "dft", "known_error": "On oxides and halides with a U in our tests, it missed measured formation enthalpies by 0.03 eV per atom and volumes by 1% on average. Its competing phases and elements may have used any of our builds. Put on one zero, their energies agreed within 0.13 meV per atom in nine of ten, but about one magnetic run in fifty ended in another state."}, "notes": ["A learned potential took the relaxation's first steps, and DFT finished it. No distortion of lower symmetry was looked for, except any that an order of spins or orbitals brings, so the crystal may be unstable against one.", "The values with spin–orbit coupling rest on a further run, with no atom moved and the spins started along c. All the others leave it out.", "The hull is built from a list of measured and predicted phases of these elements, in the same method. Most of those were relaxed by a learned potential and then loosely by DFT, which in a few left the potential's cell as it was.", "The energies of the metals with a U, and of O₂, F₂ and Cl₂, each have a shift that is fitted to measured formation enthalpies.", "The formation energy is relative to bcc K, Fe's fitted energy, trigonal Te and O₂'s fitted energy.", "Our list of phases has no other structure of this formula, so none was compared.", "In our tests on oxides, the gap in r²SCAN with a U missed measured ones by 0.5 eV on average, and was about as often too wide as too narrow.", "r²SCAN+U can choose the wrong magnetic order, or give one to a crystal that really has none."], "caution": "Some of these results are doubtful; see the notes after them.", "structure": {"cell": {"a": 5.046, "c": 6.013}, "sites": [["K", "1a", 0, 0, 0], ["Fe", "1d", "1/3", "2/3", 0.5], ["Te", "1f", "2/3", "1/3", 0.5], ["O", "6l", 0.009, 0.3871, 0.3227]], "relaxed_in": "r²SCAN+U (U = 2.5 eV on Fe)", "before_relaxation": {"source": "a calculated one from the Alexandria database", "space_group": "P312", "cell": {"a": 5.171, "c": 6.054}, "sites": [["K", "1a", 0, 0, 0], ["Fe", "1d", "1/3", "2/3", 0.5], ["Te", "1f", "2/3", "1/3", 0.5], ["O", "6l", 0.0042, 0.3887, 0.32]]}}, "values": {"formation_energy_eV_per_atom": -1.312, "energy_above_hull_meV_per_atom": 80, "band_gap_eV": 1.69, "gap_is_direct": false, "least_direct_gap_eV": 1.78, "density_g_per_cm3": 3.99, "volume_Å3_per_atom": 14.73, "magnetic_order": "ferromagnetic", "kind_of_order_is_decided_in_this_method": false, "net_moment_μB_per_formula_unit": 3.0, "formation_energy_with_spin_orbit_eV_per_atom": -1.304, "band_gap_with_spin_orbit_eV": 1.69, "dimensions_of_bonding": 3, "is_polar": false, "nearest_neighbours_Å": {"Fe–O": 1.87, "Te–O": 1.93, "K–O": 2.74}, "neighbours": {"K": "6 O at 2.74 Å [KO₆ octahedron, angles 75 to 106°]", "Fe": "6 O at 1.87 Å [FeO₆ octahedron, angles 81 to 98°]", "Te": "6 O at 1.93 Å [TeO₆ octahedron, angles 78 to 98°]", "O": "1 Fe at 1.87 Å, 1 Te at 1.93 Å (Fe–O–Te 100°) and 1 K at 2.74 Å"}, "lowest_mixture_of_other_formulas": [{"formula": "Fe2TeO6", "space_group": "P4_2/mnm", "share_of_atoms": 0.5, "formation_energy_eV_per_atom": -1.507, "structure_is_from": "the Materials Project"}, {"formula": "K2TeO4", "space_group": "C2/c", "share_of_atoms": 0.389, "formation_energy_eV_per_atom": -1.643, "structure_is_from": "our own calculations"}, {"formula": "O2", "share_of_atoms": 0.111}], "energy_above_that_mixture_meV_per_atom": 80}, "notes_on_the_results": {"notes": ["Another state ties with parallel spins, which are shown by convention.", "Through its 6 O, Fe shares edges with 3 Te. Through its 6 O, Te shares edges with 3 Fe. That count leaves out K.", "The relaxed crystal is itself among the listed phases, one from Alexandria.", "The magnetic order is undecided, since the lowest states are too close to rank with confidence.", "Occupations of the d shells' natural orbitals, out of 1 for each spin, with U = 2.5 eV on Fe: Fe, majority 0.99 × 3, 0.70 × 2 and minority 0.42 × 2, 0.22 × 2, 0.17.", "The band gap is indirect, from M to a point near k = (0.33, 0.33, 0.21). Both edges of the gap belong to the majority spin. The least direct gap within one spin lies at a point near k = (0.66, −0.33, 0.21). Here k is in the reciprocal axes of the conventional cell."]}, "run_times": {"relaxation_and_ground_state": ["The learned potential PET-OMat, first guess at the structure, which DFT may not use (9 atoms): 16 s on 4 vCPUs (AMD EPYC).", "r²SCAN+U single point, 12 runs (spin-polarised): from 13 s (9 atoms, 81 k-points) to 31 s (9 atoms, 294 k-points) on 4 vCPUs (Intel Xeon), summing to 4.3 min.", "r²SCAN+U single point, 4 runs (spin-polarised): from 13 s (18 atoms, 147 k-points) to 18 s (18 atoms, 90 k-points, light settings) on 16 vCPUs (Intel Xeon), summing to 62 s.", "r²SCAN+U relaxation (9 atoms, 81 k-points, spin-polarised, 6 steps): 29 s on 4 vCPUs (Intel Xeon).", "r²SCAN+U single point (9 atoms, 4×4×4 k-mesh, light settings): 12 s on 4 vCPUs (Intel Xeon).", "r²SCAN+U single point with band energies, 2 runs (9 atoms, 294 k-points, spin-polarised): 10 s (bands at 73 k-points) and 13 s (bands at 69 k-points) on 16 vCPUs (Intel Xeon).", "r²SCAN+U single point with band energies, 2 runs (9 atoms, spin-polarised): 14 s (4×4×4 k-mesh, bands at 17 k-points) and 35 s (294 k-points, bands at 42 k-points) on 4 vCPUs (Intel Xeon).", "r²SCAN+U+SOC single point with band energies (9 atoms, 4×4×4 k-mesh, bands at 17 k-points): 25 s on 4 vCPUs (Intel Xeon).", "Together these used 49 vCPU-minutes."]}}